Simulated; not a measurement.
{"material": "amorphous Si₅₃Zn₃₆Zr₁₁ oxide", "family": "silicate glasses and oxynitrides", "design": {"base": "Si", "second": "Zn", "second_percent": 36, "third": "Zr", "third_percent": 11, "fourth": null, "fourth_percent": 0, "nitrogen": 0}, "nominal_atomic_percent": {"O": 62.12, "Si": 20.08, "Zn": 13.64, "Zr": 4.17}, "method": "One cell of this glass, which learned potentials quenched from the melt and DFT then relaxed. One cell's values scatter about the glass's. Springs kept the hot anions from pairing. So fast a quench leaves more disorder than a real glass has, and the composition may really crystallise or unmix. VASP then calculated the cells in r²SCAN+rVV10 at one k-point, without spin. A cell counts as relaxed if no force is over 0.15 eV/Å. A learned potential proposes how the ions follow a strain or a field, and directions in which it slides are pinned. That can leave one cell's modulus a fifth too high. The moduli are Voigt's averages, an upper bound. Neighbours are counted within 1.32 times the cation's usual distance to its three nearest anions, and their means are over the cations. The mean bond length averages each kind of bond's median. The formation energy is from the elements' crystals and molecules, whose runs had their own cutoff and k-meshes, with no correction. The electrons' responses are plain r²SCAN's. The spectrum is of independent electrons on a finer mesh, with the empty bands raised by HSE06's shift. Tauc's line is fitted where α is 30,000 to 200,000 per cm, and no gap is given where it ends well below the cells' lowest transitions. The index is at 633 nm, from ε∞ in a finite field, with that spectrum's dispersion.", "check_against_measurements": {"summary": "Against measurements on dense films and bulk glasses of oxides and oxynitrides, this method's mean error, and its root-mean-square error in a change, were: density 1% low and 5% (45 cases); Young's modulus 18% low and 21% (29 cases); index 1% high and 3% (34 cases); dielectric constant κ 3% low and 37% (76 cases); Tauc gap 13% low and 23% (31 cases, and 1 with no value). Over amorphous materials of all sorts, they were 1% high and 2% for 50 bond lengths, and 1% high and 13% for 53 coordination numbers. No formation energy or thermal conductivity was compared.", "properties": {"density": {"bar": "met", "least_change_taken_as_resolved": "12%"}, "Young's modulus": {"bar": "missed, with an error in a change of 21% (23% among films), against a bar of 11% and 64% for predicting no change", "least_change_taken_as_resolved": "26%"}, "refractive index": {"bar": "missed, with an error in a change of 4.1% among films, against a bar of 3.5% and 19% for predicting no change", "least_change_taken_as_resolved": "7%"}, "dielectric constant κ": {"bar": "missed, with an error in a change of 37% (45% among films), against a bar of 15% and 90% for predicting no change", "least_change_taken_as_resolved": "57%"}, "Tauc gap": {"bar": "missed, with an error in a change of 23%, against a bar of 9% and 39% for predicting no change", "least_change_taken_as_resolved": "26%"}, "mean bond length": {"bar": "missed, with an error in a change of 2.7% among films, against a bar of 2% and 22% for predicting no change", "least_change_taken_as_resolved": "4%"}, "mean coordination number": {"bar": "missed, with an error in a change of 13% (15% among films), against a bar of 10% and 69% for predicting no change", "least_change_taken_as_resolved": "17%"}}}, "atoms_in_the_cell": {"O": 61, "Si": 20, "Zn": 13, "Zr": 4}, "density_g_per_cm3": 3.505, "youngs_modulus_gpa": 58.56, "mean_coordination": 4.216, "mean_bond_length_angstrom": 1.82, "formation_energy_ev_per_atom": -2.643, "static_dielectric_constant": 8.124, "refractive_index": 1.682, "tauc_gap_ev": 5.136, "bulk_modulus_gpa": 30.08, "shear_modulus_gpa": 24.908, "electronic_dielectric_constant": 2.775, "hse06_gap_between_levels_at_gamma_ev": 4.743, "failures": [], "structure_from_the_learned_potential": {"cubic_cell_side_angstrom": 11.135, "positions_angstrom": {"O": [[9.135, 2.447, 5.16], [1.489, 2.378, 1.796], [3.685, 6.974, 8.372], [2.321, 5.187, 9.477], [7.97, 7.923, 9.614], [2.332, 3.305, 4.515], [9.373, 4.842, 0.739], [4.928, 3.858, 5.553], [2.72, 10.368, 9.037], [6.116, 3.388, 0.78], [2.939, 4.761, 6.958], [8.08, 0.368, 8.101], [4.239, 10.288, 2.623], [6.622, 6.522, 0.932], [6.312, 0.627, 6.02], [7.446, 4.506, 4.952], [0.78, 4.719, 0.32], [6.41, 2.568, 3.605], [0.077, 8.468, 2.253], [5.48, 9.631, 7.367], [10.187, 4.188, 9.442], [8.539, 3.556, 7.256], [6.672, 9.412, 4.877], [5.62, 10.516, 0.354], [10.016, 4.985, 5.487], [9.25, 11.122, 5.441], [3.036, 9.734, 0.401], [5.156, 4.965, 3.362], [6.584, 8.795, 2.187], [1.08, 6.602, 7.655], [5.22, 8.027, 10.163], [8.238, 10.208, 10.734], [7.636, 3.847, 9.646], [3.25, 5.057, 0.963], [8.217, 1.558, 0.86], [4.246, 10.403, 5.225], [2.529, 0.678, 3.957], [1.925, 5.642, 3.453], [9.956, 10.681, 1.399], [7.153, 0.11, 3.043], [3.18, 7.057, 5.477], [10.475, 1.235, 7.451], [9.019, 8.257, 0.937], [0.595, 7.687, 5.174], [5.133, 2.365, 8.43], [2.635, 1.597, 6.489], [2.674, 2.951, 10.642], [9.881, 0.912, 10.094], [8.285, 8.047, 6.925], [0.397, 1.505, 5.096], [0.645, 9.298, 10.451], [8.751, 5.908, 8.183], [5.04, 5.345, 10.126], [2.351, 9.117, 4.068], [6.241, 6.614, 8.115], [3.774, 1.115, 0.988], [10.488, 6.702, 10.327], [8.842, 9.21, 3.384], [1.494, 0.616, 10.924], [2.255, 9.255, 6.743], [10.024, 9.92, 8.445]], "Si": [[10.538, 5.15, 10.721], [2.312, 1.765, 0.583], [8.81, 3.997, 5.695], [7.251, 9.657, 3.358], [7.761, 7.205, 8.154], [4.188, 10.668, 1.053], [5.694, 10.254, 5.91], [2.078, 8.28, 5.478], [1.931, 10.255, 10.46], [10.131, 1.266, 5.834], [5.086, 6.715, 9.25], [2.306, 4.502, 10.901], [6.032, 3.927, 4.361], [8.768, 4.364, 8.629], [9.608, 0.368, 8.575], [9.829, 9.19, 2.101], [1.983, 1.799, 4.986], [9.058, 0.315, 0.259], [3.322, 10.41, 3.926], [2.427, 5.894, 8.04]], "Zn": [[2.263, 11.1, 7.344], [8.475, 6.438, 1.121], [1.647, 3.985, 2.623], [7.544, 1.173, 4.625], [5.706, 3.558, 9.729], [8.686, 9.799, 6.654], [3.824, 8.998, 8.052], [3.943, 2.988, 7.105], [6.511, 1.593, 1.899], [6.48, 1.237, 7.865], [8.156, 3.364, 0.299], [10.921, 6.348, 6.328], [0.937, 7.241, 3.26]], "Zr": [[5.27, 5.124, 1.206], [3.333, 5.162, 4.895], [9.963, 8.628, 10.1], [6.739, 8.804, 0.175]]}}, "structure_relaxed_by_dft": {"cubic_cell_side_angstrom": 10.925, "positions_angstrom": {"O": [[8.958, 2.193, 5.042], [1.241, 2.346, 1.998], [3.473, 6.999, 8.224], [2.145, 5.047, 9.277], [7.802, 7.928, 9.279], [2.397, 3.31, 4.397], [9.156, 4.735, 0.783], [4.901, 3.829, 5.44], [2.593, 10.499, 8.843], [5.942, 3.422, 0.672], [2.934, 4.733, 6.832], [8.009, 0.717, 7.732], [4.092, 9.808, 2.618], [6.578, 6.487, 0.785], [5.989, 0.639, 5.797], [7.401, 4.315, 4.686], [0.757, 4.744, 0.491], [6.175, 2.468, 3.365], [0.205, 8.326, 2.014], [5.416, 9.684, 7.442], [10.048, 4.007, 9.331], [8.753, 3.748, 6.979], [6.742, 9.107, 4.971], [5.587, 10.526, 0.57], [10.033, 4.742, 4.914], [9.43, 10.581, 5.241], [3.011, 9.639, 0.314], [5.069, 4.959, 3.24], [6.506, 8.545, 2.229], [0.905, 6.454, 7.435], [5.127, 7.965, 9.971], [8.082, 10.076, 10.474], [7.576, 3.075, 9.337], [3.211, 5.605, 0.825], [8.118, 1.536, 0.881], [4.208, 9.665, 5.19], [2.812, 0.672, 4.002], [1.791, 5.594, 3.449], [9.814, 10.533, 1.393], [7.155, 10.922, 3.076], [2.811, 7.019, 5.448], [10.555, 1.034, 7.194], [8.859, 8.15, 0.857], [0.156, 7.779, 5.199], [4.899, 2.144, 8.374], [2.522, 1.651, 6.437], [2.812, 3.154, 10.925], [9.81, 0.807, 9.785], [8.703, 7.226, 6.817], [0.482, 1.505, 4.784], [0.598, 9.297, 10.198], [8.023, 5.502, 8.695], [5.021, 5.292, 9.721], [2.009, 9.029, 4.075], [6.037, 6.789, 7.705], [3.634, 1.128, 1.317], [10.292, 6.56, 10.071], [8.816, 8.833, 3.348], [1.467, 0.812, 10.834], [1.905, 9.276, 6.72], [9.776, 9.633, 8.07]], "Si": [[10.327, 5.035, 10.564], [2.237, 1.875, 0.855], [8.804, 3.836, 5.366], [7.237, 9.348, 3.412], [7.64, 6.913, 8.016], [4.08, 10.493, 1.161], [5.647, 9.98, 5.86], [1.706, 8.23, 5.524], [1.87, 10.271, 10.271], [10.083, 1.051, 5.563], [4.956, 6.722, 8.946], [2.281, 4.683, 10.817], [5.909, 3.836, 4.163], [8.597, 4.018, 8.543], [9.425, 0.311, 8.257], [9.73, 9.028, 2.013], [2.074, 1.805, 4.883], [8.965, 0.354, 0.202], [3.265, 10.058, 3.959], [2.292, 5.834, 7.875]], "Zn": [[1.584, 0.232, 7.354], [8.376, 6.358, 1.258], [1.165, 3.966, 2.811], [7.267, 1.225, 4.532], [5.599, 3.396, 9.544], [9.471, 8.884, 6.063], [3.598, 9.121, 7.849], [3.925, 2.928, 6.986], [6.34, 1.274, 1.747], [6.161, 0.869, 7.831], [7.903, 3.324, 0.331], [10.448, 6.137, 6.163], [1.031, 7.234, 3.154]], "Zr": [[5.154, 5.188, 1.072], [3.286, 5.157, 4.81], [9.788, 8.461, 9.795], [6.646, 8.675, 0.187]]}}, "run_times": ["melt and quench on the learned potential PET-MAD-S 1.6 (with VASP's single points, to correct its pressure), 6 runs (98 to 101 atoms): 6,287 to 7,680 s each on 4 vCPUs (AMD EPYC).", "r²SCAN+rVV10 relaxation in VASP, 6 runs (98 to 101 atoms): 493 to 2,984 s each on 16 vCPUs (AMD EPYC, Intel Xeon).", "r²SCAN response to a field in VASP, 4 runs (98 to 100 atoms): 1,635 to 2,192 s each on 16 vCPUs (AMD EPYC).", "r²SCAN+rVV10 force constants in VASP, 4 runs (98 to 100 atoms): 1,122 to 2,279 s each on 16 vCPUs (AMD EPYC, Intel Xeon).", "r²SCAN+rVV10 elastic constants in VASP, 6 runs (98 to 101 atoms): 1,649 to 3,180 s each on 16 vCPUs (AMD EPYC, Intel Xeon).", "HSE06 levels in VASP, 4 runs (98 to 100 atoms): 126 to 247 s each on 16 vCPUs (AMD EPYC, Intel Xeon).", "r²SCAN optical spectrum in VASP, 4 runs (98 to 100 atoms): 608 to 744 s each on 16 vCPUs (AMD EPYC)."]}